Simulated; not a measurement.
{"formula": "KCu2H3S2O10", "space_group": "C2/m", "property": "electronic permittivity and Born charges", "method": {"name": "HSE06 perturbation theory, with the ions held, on the structure from r²SCAN, in its magnetic order", "program": "dft", "known_error": "In our tests of HSE06 on 15 magnetic insulators, beside four in which it gave no value or didn't finish, the electronic permittivity was typically 6% from the measured one, and no crystal's mean error was much over 10%, except in two compounds of Eu, whose values were 20 and 51% too high, but no tested crystal was molecular or hydrogen-bonded."}, "notes": ["The indices and the reflectance, at normal incidence, hold well below the gap and above the vibrations, and the polarisability is by Clausius and Mossotti's relation. A single permittivity is a mean over directions, and the single index and the reflectance follow from the mean electronic permittivity. The principal indices are listed lowest first, and the birefringence is their spread.", "Tensors have x along a and y in the plane of a and b, and a Born tensor is that of the atom at its site's listed position, with a row for each direction of the field. An element's sites are numbered in the structure's order.", "The remaining notes are on the crystal's structure and ground state.", "r²SCAN can choose the wrong magnetic order, or give one to a crystal that really has none."], "caution": "Some of these results are doubtful; see the notes after them.", "structure": {"cell": {"a": 8.958, "b": 6.248, "c": 7.71, "beta": 118.23}, "sites": [["K", "2a", 0, 0, 0], ["Cu", "4f", 0.25, 0.25, 0.5], ["H", "2c", 0, 0, 0.5], ["H", "4i", 0.202, 0, 0.7152], ["S", "4i", 0.4211, 0, 0.2115], ["O", "4i", 0.1531, 0, 0.5718], ["O", "4i", 0.3138, 0, 0.9993], ["O", "4i", 0.318, 0, 0.315], ["O", "8j", 0.031, 0.3041, 0.2699]], "relaxed_in": "r²SCAN", "starting_structure": "a calculated one from the Materials Cloud three-dimensional crystals database, as copied in the data set Massive Atomic Diversity"}, "values": {"electronic_permittivity": 2.75, "refractive_index": 1.66, "principal_refractive_indices": [1.621, 1.641, 1.712], "birefringence": 0.091, "reflectance_below_the_gap": 0.061, "electronic_polarisability_Å3_per_formula_unit": 16.7, "electronic_permittivity_tensor": [[2.79, 0, 0.15], [0, 2.69, 0], [0.15, 0, 2.77]], "born_charges_e": [{"site": "K", "mean": 1.25, "tensor": [[1.27, 0, 0.06], [0, 1.26, 0], [0.09, 0, 1.23]]}, {"site": "Cu", "mean": 2.13, "tensor": [[2.2, -0.17, 0.1], [-0.09, 2.25, -0.55], [0.14, -0.18, 1.95]]}, {"site": "H1", "mean": 1.09, "tensor": [[2.37, 0, 1.05], [0, 0.32, 0], [0.66, 0, 0.57]]}, {"site": "H2", "mean": 0.56, "tensor": [[0.34, 0, -0.04], [0, 0.34, 0], [0.01, 0, 1.0]]}, {"site": "S", "mean": 3.8, "tensor": [[4.04, 0, -0.12], [0, 3.68, 0], [0.22, 0, 3.68]]}, {"site": "O1", "mean": -1.42, "tensor": [[-1.91, 0, -0.28], [0, -1.3, 0], [-0.17, 0, -1.04]]}, {"site": "O2", "mean": -1.49, "tensor": [[-1.1, 0, -0.19], [0, -0.92, 0], [-0.23, 0, -2.44]]}, {"site": "O3", "mean": -1.62, "tensor": [[-2.3, 0, 0.76], [0, -1.12, 0], [0.56, 0, -1.43]]}, {"site": "O4", "mean": -1.57, "tensor": [[-1.54, 0.71, -0.39], [0.68, -1.86, 0.41], [-0.46, 0.41, -1.31]]}]}, "ground_state": {"method": "r²SCAN", "program": "dft", "energy_above_hull_meV_per_atom": 0, "magnetic_order": "antiferromagnetic"}, "notes_on_the_results": {"notes": ["The structure's stability wasn't tested in HSE06. In r²SCAN a vibration at Γ is imaginary, at 618i cm⁻¹.", "The remaining notes are on the crystal's structure and ground state.", "In rougher runs, whose k-points may differ, another magnetic order lies only 2.0 meV per Cu above the one that is given, and has a gap in r²SCAN that is about 0.3 eV narrower.", "Without a U, the gap in r²SCAN of a compound with moments on an open d shell can be several times too narrow."]}, "run_times": {"this_property": ["HSE06 single point (18 atoms, 30 k-points, spin-polarised): 19 s on 16 vCPUs (AMD EPYC).", "HSE06 DFPT permittivity and Born charges with their ground state (18 atoms, 30 k-points, further k-points of its own for the field's response, spin-polarised): 5.3 min on 32 vCPUs (Intel Xeon).", "Together these used 2.9 vCPU-hours."]}}